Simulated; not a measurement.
{"formula": "SnS2", "space_group": "P-3m1", "property": "point defect", "of": {"defect": "O on S's site"}, "method": {"name": "HSE06 supercell at one k-point, with the atoms held where r²SCAN+rVV10 left them after a search in PBEsol, and corrected for its size", "program": "VASP 6.6.1, with our DFT code for the band gap and the permittivities, and pydefect 0.10.1 for the correction", "known_error": "This sort of defect wasn't checked systematically, but donors' levels deeper than 0.1 eV were 0.3 eV from measured ones on average, and anion vacancies' 0.5 eV; it binds localised holes less deeply than our study in r²SCAN, by up to 2 eV in the widest gaps."}, "notes": ["Charges from +2 to −2 were calculated, in a supercell of 54 atoms whose images lie 11.0 Å apart. There, at one mean-value k-point, away from Γ, VASP relaxed 15 defect structures with PBEsol, and then, with r²SCAN+rVV10, the best at each charge that the defect held. A relaxation stops, often at its first step in the second functional, once it is predicted to gain under 4 meV more in the first or 8 meV in the second, and that gain is counted. One that runs out of steps may have up to 50 meV left. The size correction (after Kumagai and Oba) uses a static permittivity of 5.6 to 17.0 by axis.", "VASP then ran HSE06 on three of the defect's structures and on the perfect cell, with the atoms held. Those are the states that were stable in r²SCAN or might become so, and the hybrid hasn't tested any other charge. The valence-band top is the perfect cell's highest level, moved by r²SCAN's step from its k-point to the true top, and the gap of 2.3 eV is HSE06's by our DFT code. These values leave out spin–orbit coupling, which hardly changes the ground state's gap.", "The remaining notes are on the crystal's structure and ground state.", "The gap in r²SCAN+rVV10 is typically 20 to 30% too narrow, by our tests."], "caution": "Some of these results are doubtful; see the notes after them.", "structure": {"cell": {"a": 3.661, "c": 5.965}, "sites": [["Sn", "1a", 0, 0, 0], ["S", "2d", "1/3", "2/3", 0.2455]], "relaxed_in": "r²SCAN+rVV10", "starting_structure": "a measured one from the Crystallography Open Database"}, "values": {"host_band_gap_eV": 2.32, "stable_charges": [2, 0], "transition_levels": [{"charges": "+2/0", "above_valence_band_eV": 0.14, "below_conduction_band_eV": 2.18}]}, "ground_state": {"method": "r²SCAN+rVV10", "program": "our DFT code", "energy_above_hull_meV_per_atom": 0, "magnetic_order": "none"}, "notes_on_the_results": {"notes": ["As the Fermi level rises through the gap, the defect's charge goes from +2 to 0. (+2/0) lies 0.14 eV above the valence-band top and 2.18 eV below the conduction-band bottom. It takes more than one electron at once (negative U), and there the charge +1 lies 0.19 eV higher. No negative state was found to be stable in the gap.", "Counting from the valence-band top, the study from r²SCAN+rVV10's energies, in the same gap, has (+1/0) at 0.05 eV. That study's energy at a charge of +1 isn't plain r²SCAN's, whose self-interaction tends to spread a carrier. The trapped hole's energy is taken from its orbital, as calculated in the same structure without that carrier.", "At a charge of 0, it has 3 Sn at 2.17 Å, where S had 3 Sn at 2.57 Å, and lies 0.7 Å off the site. At a charge of +2, it has 1 S at 1.72 Å and 2 Sn at 2.14 Å, where S had 3 Sn at 2.57 Å (of which 1 Sn is now 3.49 Å away), and lies 2.2 Å off the site.", "That near the valence-band top, and at so high a charge, (+2/0) may not lie in the gap at all, given the error of the correction for the cell's size.", "At a charge of +2 it has moved so far that it is really an interstitial beside a vacancy. An electron that might trap itself beside it wasn't sought. Only the nearest neighbours are listed, so longer bonds may be left out."]}, "run_times": {"this_property": ["Our DFT code, r²SCAN single point, 2 runs (3 atoms): 3 s (196 k-points) and 4 s (700 k-points) on 4 vCPUs.", "Our DFT code, r²SCAN single point with band energies, 4 runs (3 atoms): from 3 s (196 k-points, bands at 32 k-points) to 7 s (288 k-points, bands at 4 k-points) on 4 vCPUs, summing to 18 s.", "Our DFT code, HSE06 single point with band energies (3 atoms, 196 k-points, bands at 3 k-points): 13 s on 16 vCPUs (AMD EPYC).", "Our DFT code, r²SCAN DFPT Γ-point phonons, permittivity and Born charges with their ground state (3 atoms, 243 k-points, further k-points of its own for the field's response): 20 s on 4 vCPUs (AMD EPYC).", "pydefect, finite-size charge corrections, 24 runs: 2 to 10 s each on 4 vCPUs, summing to 80 s.", "Its runs, timed or not, include those on the perfect crystal, and the semilocal search for the defect's structures."]}}